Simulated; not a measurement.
{"molecule": "i-C3F7I", "what": "The cross section and rate for the ionisation of heptafluoro-2-iodopropane by electrons, with its polarisability, in the gas", "formula": "C3F7I", "smiles": "FC(F)(F)C(F)(I)C(F)(F)F", "about": "Each species is calculated as one molecule in vacuum, in its lowest form found. Molecules are chosen to fill series, and some have never been made.", "series": ["The ions of fluoroalkyl iodides, in the gas"], "method": {"structure": "The lowest form found of the neutral, a singlet, from starts that the learned potential OrbMol-v2 proposed. It was relaxed in ωB97X-D3(BJ), in PySCF.", "cross_section": "The binary-encounter-Bethe (BEB) model of Kim and Rudd (Phys. Rev. A 50, 3954), a formula with no fitted constant, on the binding and kinetic energies of Hartree–Fock orbitals from PySCF 2.15.1. Those are in def2-TZVP. The level with the largest share (92%) of the orbital that ωB97X-D3(BJ)'s ion lacks is moved to ωB97M-V's vertical ionisation energy, as is any that lies above that, and the others keep Hartree–Fock's energies, which are often too deep. The rates depend strongly on those levels, so they're rougher than the peak. It's the total over all the ions that a collision gives, but leaves out excitation followed by autoionisation. Orbitals of like energies are listed together. Atoms beyond Ne have that basis uncontracted, and SBKJC core potentials, after Huo and Kim (Chem. Phys. Lett. 319, 576). Ionisation from those cores is left out.", "on_G₀W₀'s_levels": "The same sum, on ωB97X-D3(BJ)'s orbitals in that basis, with their binding energies from PySCF's G₀W₀ (density-fitted, by analytic continuation), and with no level moved. Each estimates a band of the photoelectron spectrum, without spin–orbit coupling, though beyond about 20 eV a real band often breaks up into satellites. Levels that DFT puts deeper than 40 eV only keep DFT's energies, and are marked so. A level's make-up is Löwdin's, in the free atoms' orbitals.", "dipole_and_polarisability": "ωB97M-V without its VV10 term, in PySCF, with all electrons in x2c-TZVPPall and diffuse functions. The polarisability is the electronic part alone, from the dipole in small static fields."}, "checks_against_measurements": ["On 13 measured peak cross sections of main-group molecules (etchants, CO2 and halides of Si, Ga, Ge and Sn), BEB on Hartree–Fock's levels is off by a mean of 1.54 Å² (20.6%), and it misses the limits that were set beforehand (20% in values, 50% in their differences, and 85% of those with the right sign). Its mean signed error is -9.8%, and its largest is 3.71 Å². Its differences between related molecules are 38% off, and 10 of the 11 that are clearly not zero have the right sign. On those 13, BEB on G₀W₀'s levels is off by 22.7%, and misses the limits too. On 7 more (alcohols, oxides of nitrogen and C2H2), which are too few to judge, the two are off by 12.5% and 20.6%, or 16.1% and 19.5% with a rough value for SiMe4.", "The rates, and the cross sections away from the peak, aren't checked.", "On 240 measured photoelectron bands up to 20 eV, of 50 small closed-shell molecules with no metal (matched in order), G₀W₀ is off by a mean of 0.24 eV (1.6%) and at most 1.0 eV, which passes the limit of 3% that was set beforehand. On 58 measured first bands of closed shells, many with heavy atoms, G₀W₀ is off by a mean of 0.15 eV (1.3%) and at most 0.5 eV, which passes the limit of 3% that was set beforehand. Radicals' aren't checked.", "On 16 measured polarisabilities (of hydrides, halides, three metallocenes and OsO4), ωB97M-V is off by a mean of 0.31 Å³ (3.6%), which passes the limit of 6% that was set beforehand, as do its trends. It had no case like this one, so this counts as unchecked."], "vertical_ionisation_energy_eV": {"ωB97M-V": 10.36, "PBE0-D3(BJ)": 10.32, "r²SCAN-D4": 10.22, "B2GP-PLYP-D3(BJ)": 10.39}, "Hartree–Fock_orbitals_[binding_eV,kinetic_eV,electrons]": [[11.2, 15.8, 4, "moved to the ionisation energy"], [14.2, 40.3, 2], [15.9, 75.8, 2], [18.6, 84.9, 2], [18.6, 92.2, 8], [19.1, 89.8, 4], [19.8, 86.3, 6], [20.3, 84.4, 4], [20.7, 76.6, 2], [22.3, 74.4, 2], [23.2, 74.0, 6], [23.6, 74.1, 2], [24.1, 63.9, 2], [25.0, 47.9, 2], [26.5, 52.3, 2], [27.7, 75.8, 2], [31.0, 54.9, 2], [45.5, 104.0, 10], [48.1, 90.7, 4], [313.4, 436.4, 6], [717.5, 1013.3, 14]], "BEB_cross_section_Å²": {"12 eV": 0.575, "15 eV": 1.6, "20 eV": 3.25, "30 eV": 7.3, "50 eV": 11.9, "70 eV": 13.7, "100 eV": 14.4, "200 eV": 12.8, "500 eV": 8.34, "1000 eV": 5.29}, "its_peak": {"eV": 102, "Å²": 14.4}, "BEB_rate_coefficient_for_Maxwellian_electrons_m³_per_s": {"kT = 2 eV": {"value": 2.6e-16, "with_the_methods'_highest_and_lowest_ionisation_energies": [2.6e-16, 2.9e-16]}, "kT = 3 eV": {"value": 2.1e-15, "with_the_methods'_highest_and_lowest_ionisation_energies": [2.1e-15, 2.2e-15]}, "kT = 5 eV": {"value": 1.3e-14, "with_the_methods'_highest_and_lowest_ionisation_energies": [1.3e-14, 1.4e-14]}, "kT = 10 eV": {"value": 7.5e-14, "with_the_methods'_highest_and_lowest_ionisation_energies": [7.5e-14, 7.7e-14]}}, "on_G₀W₀'s_levels": {"G₀W₀_levels_[binding_eV,kinetic_eV,electrons,make-up]": [[10.8, 17.5, 4, "96% I 5p"], [13.2, 51.2, 2, "35% F 2p, 34% I 5p"], [14.1, 81.4, 2, "69% F 2p, 25% C 2p"], [15.9, 96.7, 4, "100% F 2p"], [16.3, 92.9, 6, "97% F 2p"], [16.7, 86.6, 4, "90% F 2p"], [17.3, 85.7, 6, "96% F 2p"], [17.7, 84.2, 4, "98% F 2p"], [18.1, 69.2, 2, "77% F 2p"], [20.0, 75.5, 2, "74% F 2p"], [20.9, 75.8, 6, "72% F 2p"], [21.3, 75.4, 2, "70% F 2p"], [21.5, 63.2, 2, "55% F 2p, 37% C 2p"], [22.6, 68.1, 2, "53% F 2p"], [23.3, 34.4, 2, "54% I 5s"], [24.6, 77.8, 2, "44% F 2p, 20% F 2s"], [26.9, 53.9, 2, "36% C 2s, 26% C 2p"], [39.1, 104.1, 10, "80% F 2s"], [40.5, 88.8, 4, "67% F 2s, 22% C 2s", "DFT's"], [286.7, 435.9, 6, "100% C 1s", "DFT's"], [675.5, 1012.8, 14, "100% F 1s", "DFT's"]], "BEB_cross_section_Å²": {"12 eV": 0.37, "15 eV": 1.37, "20 eV": 3.7, "30 eV": 8.7, "50 eV": 14.0, "70 eV": 16.0, "100 eV": 16.7, "200 eV": 14.7, "500 eV": 9.51, "1000 eV": 6.01}, "its_peak": {"eV": 100, "Å²": 16.7}, "BEB_rate_coefficient_for_Maxwellian_electrons_m³_per_s": {"kT = 2 eV": 2.1e-16, "kT = 3 eV": 1.9e-15, "kT = 5 eV": 1.4e-14, "kT = 10 eV": 8.6e-14}, "agreement": "Its first level, at 10.74 eV, is 1% above ωB97M-V's vertical ionisation energy without its spin–orbit shift. Its peak is 16% above that on Hartree–Fock's levels, and its rate at kT = 3 eV is 7% below theirs."}, "in_ωB97M-V": {"dipole_moment_D": 1.27, "mean_polarisability_Å³": 11.3}, "atoms_in_ωB97X-D3(BJ)_Å": "F 0.000 0.000 0.000; C 0.253 0.698 1.109; F -0.725 1.593 1.261; F 0.233 -0.138 2.148; C 1.616 1.431 0.998; F 1.532 2.261 -0.075; I 1.962 2.566 2.760; C 2.816 0.482 0.738; F 2.654 -0.174 -0.413; F 3.942 1.193 0.648; F 2.950 -0.411 1.718", "run_times": ["ωB97X-D3(BJ) relaxations of a neutral species, with its vibrations, and its single points in four functionals and with spin–orbit coupling, and its ions at that structure, its Hartree–Fock orbitals and its dipole in small fields, in PySCF (11 atoms): 1,329 s on 8 vCPUs (AMD EPYC).", "ωB97X-D3(BJ) single points of a neutral and its cation, with the neutral's Hartree–Fock orbitals and G0W0 levels, in PySCF (11 atoms): 288 s on 8 vCPUs (AMD EPYC)."]}